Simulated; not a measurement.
{"formula": "La2Zn", "space_group": "I4/mmm", "property": "optical response and colour of a metal", "method": {"name": "r²SCAN", "program": "dft", "known_error": "In our tests on 21 metals, its reflectance near 633 nm missed the measured one by 4 percentage points in the median, but by 19 to 28 in copper, TiN and AuAl₂, and in an earlier test by 38 in VN."}, "notes": ["The spectrum is that of independent particles, without local fields or spin–orbit coupling. The free electrons' damping isn't calculated, but taken as 0.1 eV. The transitions between bands are smeared by 0.1 eV, and their lifetimes, which would smooth peaks and dips, are left out.", "A reflectance is a flat surface's at normal incidence, and the colour is that of its mirror reflection in daylight. They and ε are means over polarisations. The film is free-standing and has that mean ε, and the sunlight is AM1.5G. The sphere is far smaller than the wavelength, and a value for a range is a mean over photon energy. The dip is the lowest clear local minimum from 390 to 750 nm, and its place is only rough.", "These are the figures of the magnetic order that is given, and can change much with that order. The plasma energy and colour can be far off if the moments are false. r²SCAN misplaces the f levels of La, so the transitions from or to them are unreliable.", "The lowest plasmon is taken as the first energy at which ε₁ rises through zero with an ε₂ under 2, or under 5 if that zero is sharp. The strongest peak of energy loss can lie far higher. Over 8 eV ε₁ often grazes zero, so the plasmon can be many eV wide, and another zero could have counted. Its energy hasn't been tested against measurement.", "The remaining notes are on the crystal's structure and ground state.", "r²SCAN can give a metal moments that are too large, or that the real one lacks, and can choose the wrong order."], "caution": "The crystal's structure or ground state is in some doubt; see the notes after the results.", "values": {"unscreened_plasma_energy_of_free_electrons_eV": 4.02, "least_unscreened_plasma_energy_over_polarisations_eV": 3.51, "polarisation_of_plasmon_and_onset": "across c", "lowest_plasmon_eV": 11.15, "interband_onset_eV": null, "reflectance_percent": {"450 nm": 64, "550 nm": 67, "633 nm": 61, "650 nm": 61}, "permittivity_at_633_nm": {"ε1": -5.0, "ε2": 25}, "dip_in_reflectance": {"wavelength_nm": 670, "reflectance_percent": 60}, "interband_ε2": {"0.5 eV": 48, "0.75 eV": 43, "1 eV": 36, "1.25 eV": 32, "1.5 eV": 29, "2 eV": 25, "3 eV": 8.4, "5 eV": 4.1}, "plasmonic_quality_−ε1/ε2_at_633_nm": 0.2, "colour_CIELAB": {"L*": 85, "a*": -4, "b*": 1, "C*": 4}, "sunlight_absorbed_by_an_opaque_piece_percent": 36, "daylight_through_a_10_nm_film_percent": 19, "width_of_hyperbolic_range_eV": 0.0, "absorption_of_a_small_sphere_in_water_um2_per_um3": {"400 to 700 nm": 17, "700 to 1350 nm": 4.7}, "mean_interband_ε2_from_800_to_2500_nm": 37}, "structure": {"cell": {"a": 3.835, "c": 12.378}, "sites": [["La", "4e", 0, 0, 0.3584], ["Zn", "2a", 0, 0, 0]], "relaxed_in": "r²SCAN", "starting_structure": "a calculated one from the Alexandria database"}, "ground_state": {"method": "r²SCAN", "program": "dft", "energy_above_hull_meV_per_atom": 0, "magnetic_order": "ferromagnetic", "kind_of_order_is_decided_in_this_method": false}, "notes_on_the_results": {"notes": ["The free electrons' plasma energy is 4.02 eV (4.3 across c and 3.5 along c). The plasmon is given for light polarised across c, where the crystal conducts best. With the transitions between bands, the lowest plasmon lies at 11.15 eV, where that polarisation's ε₁ rises through zero and ε₂, with the free electrons' part, is 0.54.", "For light polarised across c, the ε₂ of the transitions between bands is already over 1 at 0.3 eV, the lowest energy that is looked at, so no onset is given. A clear window, in which it stays under 1 just above the plasmon, is looked for only where the plasmon lies under 5 eV.", "The absorption of a small sphere of it in water has no strong, clear peak between 0.5 and 5 eV, but rises to 117 μm² per μm³ by 5 eV. The sphere's plasmon needs ε₁ near −3.5 and a small ε₂.", "From 0.53 eV to 1.35 eV, ε₁ is negative for one polarisation and positive for another, and that is the widest of several such stretches. But to count as hyperbolic it has to be larger in size than ε₂ in both, and no such range is 0.05 eV wide. Within that stretch it comes nearest at 0.88 eV, where ε is −15 + 40i across c and 13 + 42i along c.", "The remaining notes are on the crystal's structure and ground state.", "Learned potentials relaxed some other structures of this formula and put them higher, and DFT didn't calculate them, so one may still be lower."]}, "run_times": {"this_property": ["r²SCAN single point with independent-particle optics (3 atoms, 2,304 k-points, 1,152-point k-mesh for the optics, 68 bands, k·p interpolation between the k-points, spin-polarised): 99 s on 4 vCPUs (AMD EPYC)."]}}